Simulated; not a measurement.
{"formula": "MnIn2Zr2S6", "space_group": "C2/m", "property": "magnetic ground state among collinear orders", "method": {"name": "r²SCAN", "program": "dft", "known_error": "On insulators without a U in our tests, it told rightly whether a magnet has a net moment or is an antiferromagnet in 124 of 135, missed measured ordered moments by 0.4 μB on average, and gave an order to 9 of 22 that really have none. Its competing phases and elements may have used any of our builds. Put on one zero, their energies agreed within 0.13 meV per atom in nine of ten, but about one magnetic run in fifty ended in another state."}, "notes": ["The moments are spins alone, and a site's is that within a sphere whose radius is about 0.4 of its atom's shortest bond."], "caution": "Some of these results are doubtful; see the notes after them.", "values": {"magnetic_order": "antiferromagnetic", "kind_of_order_is_decided_in_this_method": true, "net_moment_μB_per_formula_unit": 0.0, "site_moments_μB": {"Mn": [4.32, -4.32]}, "list_of_orders": [{"order": "the ground state's order (spins opposed in none of the Mn–Mn pairs at 6.41 Å, none at 6.43 Å and all at 7.73 Å)", "energy_meV_per_magnetic_atom": -1.7}, {"order": "spins opposed in all of the Mn–Mn pairs at 6.41 Å, half at 6.43 Å and all at 7.73 Å", "energy_meV_per_magnetic_atom": -1.4}, {"order": "spins opposed in none of the Mn–Mn pairs at 6.41 Å, all at 6.43 Å and none at 7.73 Å", "energy_meV_per_magnetic_atom": -0.9}, {"order": "spins opposed in all of the Mn–Mn pairs at 6.41 Å, half at 6.43 Å and none at 7.73 Å", "energy_meV_per_magnetic_atom": -0.8}, {"order": "parallel spins", "energy_meV_per_magnetic_atom": 0}]}, "structure": {"cell": {"a": 6.409, "b": 11.139, "c": 7.728, "beta": 105.7}, "sites": [["Mn", "2a", 0, 0, 0], ["In", "4h", 0, 0.1645, 0.5], ["Zr", "4g", 0, 0.3334, 0], ["S", "4i", 0.2704, 0, 0.8084], ["S", "8j", 0.2338, 0.1708, 0.1968]], "relaxed_in": "r²SCAN", "starting_structure": "a calculated one from the Alexandria database"}, "ground_state": {"method": "r²SCAN", "program": "dft", "energy_above_hull_meV_per_atom": 40}, "notes_on_the_results": {"notes": ["By their coarse meshes of k-points, the list's energies can be several meV off.", "Spins are parallel out to 6.43 Å, and opposed in all of the Mn–Mn pairs at 7.73 Å and in all at 8.60 Å. The spins form alternating (001) layers, 7.4 Å apart. With its spins parallel, the net moment is 5.00 μB per formula unit, which counts the spin outside the spheres too.", "This is the lowest state found from six collinear starts. The list's distances and energies, per Mn, are from rougher runs with fewer k-points, on the structure relaxed from parallel spins. With the full k-points, and relaxed only where that promised a gain, this state lies 1.4 meV per Mn below parallel spins. Relaxing this order promised next to no gain, so its structure is the one to which the parallel start relaxed. The list leaves out further states, from 0.0 up.", "Without a U, the gap in r²SCAN of a compound with moments on an open d shell can be several times too narrow."]}}